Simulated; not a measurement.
{"subject": "A step of wet etching: the Si–C bond of Si(OSiH₃)(OH)₂–CH₃, attacked in water by H₂O₂, as an oxidant, with 3 further water molecules", "context": "The cluster is a free molecule that stands for one site of a low-k organosilicate, with no lattice to hold it. The etchant is met in peroxide baths. Clusters and etchants are crossed systematically, so this needn't be a workable etch, and one step's rate isn't a film's etch rate.", "cluster_smiles": "O[Si:1](O)(O[SiH3])[CH3:2]", "etchant_smiles": "[OH:3][OH:4]", "numbered_atoms": "1 is the centre, 2 leaves it, and 3 or an atom like it attacks, and parts from 4. Protons on N, O, S and halogens are free to move, so the names are of the starting forms.", "total_charge": 0, "method": {"search": "A learned potential (OrbMol-v2), with a correction for the solvent that we fitted to DFT, searched at random for the complexes, intermediates and saddles, with protons passing directly or by way of the other molecules. It kept only paths on which the named etchant breaks the named bond, though a water may bind the centre too, and which leave the cluster's other bonds whole. So an attack by another of the molecules, on another bond or on a capping group may be faster. Most of that search ran on a quicker network that we taught to copy the potential, which then refined the lowest. All structures are closed shells, so no path by way of radicals, or of the solid's own electrons and holes, was searched.", "structures_and_vibrations": "B3LYP-D4 in PySCF, in a C-PCM continuum of water with SMD's radii (but at least 2 Å for metals), then converged the lowest candidates, followed each saddle downhill to both its ends by relaxations in short steps, and gave the vibrations, by differences of its forces. Its basis is def2-SVP on H to F, and def2-TZVP on heavier atoms without the main groups' f functions, with diffuse functions on N, chalcogens and halogens. Every structure, vibration and energy here is from DFT or beyond. ", "energies": "Final energies are single points by PySCF, in the def2-TZVPD basis with density fitting, in SMD's continuum of water at 25 °C, with SMD18's radii for Br and I and at least 2 Å for each metal. Elements past Kr have def2's scalar-relativistic core potentials, and there is no other relativity, no spin–orbit coupling and no counterpoise correction. The second continuum is C-PCM, with 1.2 times the van der Waals radii (1.32 Å for H, and at least 2.4 Å for metals) and no surface tensions. The values in a vacuum are on the same structures. There most ions with two or more negative charges don't bind their last electrons, which only the basis holds in. CCSD(T) is a composite estimate of its basis limit in a vacuum, with ωB97M-V's solvation energy added: Hartree–Fock in quadruple zeta, MP2's correlation extrapolated from triple and quadruple zeta (both by PySCF), and Psi4's DLPNO-CCSD(T) less its local MP2 in triple zeta, with its normal cut-offs, but for a tight one on pairs and looser ones on triples. The bases are jun-cc-pV(n+d)Z for H, B to F and Al to Cl, cc-pwCVnZ for the d block, and aug-cc-pwCVnZ less its highest diffuse shell for the heavier p block, with core potentials from Cu on. The d block's outer cores and the heavier p block's d shells are correlated, and other cores are frozen. On 14 small reactions of ours, the local approximation was 0.014 eV (0.6% of their mean size) from canonical CCSD(T) on average, and at most 0.04 eV (3%), and bound every complex a little too weakly.", "charges_and_bond_orders": "Charges, Wiberg's bond orders (both in intrinsic atomic orbitals) and frontier levels are ωB97M-V's in SMD. Atoms are numbered by their lines in that point's own structure, and angles are in degrees.", "free_energies": "A free energy adds to each method's energy the zero-point and thermal terms of a rigid rotor and harmonic oscillator, with Grimme's free-rotor entropy for soft modes, at 1 mol/L. Each state is the lowest arrangement that was found for it, with no symmetry number or entropy of conformers, so values are for one bond. Changes of conformer and of hydrogen bonds, the moves of protons away from an intermediate's centre or within the reactants' and products' complexes, and a metal's uptake of water are all taken to be fast.", "barriers_and_rates": "The barrier is the largest rise in free energy along the path, from the separate reactants, their complex, or any intermediate that is reached before that rise's top. B3LYP-D4, with estimated thermal terms, judges which minima off the path are so reached. But where such a minimum seemed deep enough to raise the barrier, and its way in lay within about 30 kJ/mol of that top, ωB97M-V at 25 °C settles it for all methods. Every method's barrier is along the path that is lowest by ωB97M-V, which needn't be its own lowest. Rates are Eyring's, with no tunnelling or recrossing. The continuum is that of pure water at 25 °C at every temperature, which is a rough stand-in for a hot or concentrated bath, and its own entropy is counted in the energy. Bringing molecules together costs a gas's entropy here, so a barrier from the separate reactants probably grows too fast with temperature, by roughly 15 kJ/mol in 100 K, and these rates give no reliable activation energy."}, "known_errors": "These calculations missed their check against measurements, in every method. On 31 measured rates of molecules in water, ωB97M-V's barriers are 13 kJ/mol (17%) off on average, which is over a hundredfold in rate. It orders 49 of 53 clearly different pairs of molecules' rates rightly, but its differences are about as far off as the measured ones are large. Against 19 etch rates of Si, Ge and their compounds, each taken as one site's barrier, it's 27 kJ/mol (30%) off, and orders only 16 of 21 clear pairs rightly, so it doesn't predict selectivities. Its 22 activation energies are 30 kJ/mol (51%) too low on average. No molecule tested an oxidation, fluoride's attack on Si, or any bond of Si or Ge but Si–O, and nothing tested HfO₂, ZrO₂, a low-k film or any III–V compound but AlN. In our oxidations by peroxides, ωB97M-V is on average 14 kJ/mol (about 12% of the barrier) above CCSD(T) at 100 highest saddles whose O–O is over 1.7 Å, by up to 49, but on average level with it at 292 shorter ones. So a barrier with a long O–O is probably too high, and its choice between two mechanisms with unlike O–O lengths is unreliable. The products' complex is the lowest oxidised form that was found, which may lie further steps beyond the last saddle. In our own tests, three new searches in place of the one, with an earlier and less thorough way of following them up, moved 102 barriers by 4 kJ/mol (6%) on average, 13 of them by over 10, and by at most 26. Converging and vibrating the structures again in a triple-zeta basis on every atom moved 21 smaller cases' barriers by 1.2 kJ/mol (1.4%) on average, and by at most 4. The forces leave out the grid's response. Adding it, on a finer grid, moved 34 structures' free energies by 0.3 kJ/mol on average (0.4% of a typical barrier), and by at most 3.", "separate_reactants": {"about": "The zero of every level is the cluster alone at 1 mol/L, and the etchant together with its waters at 1 mol/L, each in the continuum.", "cluster": {"centre": "Si2", "centre's_charge": 1.86, "centre's_neighbours": [{"atoms": "Si2–C1", "group": "CH₃, which leaves", "length_ang": 1.839, "bond_order": 0.8, "charge": -0.94}, {"atoms": "Si2–O3", "group": "OH", "length_ang": 1.648, "bond_order": 0.75, "charge": -0.91, "hydrogen_bonds_accepted": 0, "angle_from_the_leaving_atom": 107}, {"atoms": "Si2–O4", "group": "OH", "length_ang": 1.653, "bond_order": 0.74, "charge": -0.92, "hydrogen_bonds_accepted": 0, "angle_from_the_leaving_atom": 114}, {"atoms": "Si2–O5", "group": "O(Si)", "length_ang": 1.635, "bond_order": 0.72, "charge": -1.02, "hydrogen_bonds_accepted": 0, "angle_from_the_leaving_atom": 112}], "highest_filled_eV": -10.98, "lowest_empty_eV": 0.73}, "etchant_with_its_waters": {"molecules": "H₂O₂ + 3 H₂O", "highest_filled_eV": -10.452}}, "mechanism": "oxidation in several steps", "lowest_path_found": [{"point": "the reactants' complex", "molecules": "Si₂CH₈O₃ + H₂O₂ + 3 H₂O", "free_energy_at_25_C_kJ_per_mol": {"ωB97M-V": 19.8, "PBE0-D3(BJ)": 14.3, "r²SCAN-D4": 13.3, "LC-ωPBE-D3(BJ)": 21.2, "ωB97M-V in C-PCM": 20.3}, "energy_without_thermal_terms_by_ωB97M-V_kJ_per_mol": -45.1, "centre": "Si2", "centre's_charge": 1.82, "centre's_neighbours": [{"atoms": "Si2–C6", "group": "CH₃, which leaves", "length_ang": 1.839, "bond_order": 0.82, "charge": -0.93}, {"atoms": "Si2–O1", "group": "OH", "length_ang": 1.639, "bond_order": 0.78, "charge": -0.93, "hydrogen_bonds_accepted": 0, "angle_from_the_leaving_atom": 110}, {"atoms": "Si2–O3", "group": "OH", "length_ang": 1.641, "bond_order": 0.78, "charge": -0.93, "hydrogen_bonds_accepted": 0, "angle_from_the_leaving_atom": 110}, {"atoms": "Si2–O4", "group": "O(Si)", "length_ang": 1.667, "bond_order": 0.66, "charge": -1.01, "hydrogen_bonds_accepted": 1, "angle_from_the_leaving_atom": 111}]}, {"point": "saddle 1", "what": "Between the two ends of its descents, Si2–O7 forms, H20 moves from O7 to O10 and H25 moves from O10 to O11.", "unstable_mode_per_cm": "600i", "that_mode_mostly_changes": ["O11–H25", "O10–H25"], "free_energy_at_25_C_kJ_per_mol": {"ωB97M-V": 97.2, "PBE0-D3(BJ)": 92.2, "r²SCAN-D4": 78.6, "LC-ωPBE-D3(BJ)": 97.5, "ωB97M-V in C-PCM": 104.1}, "energy_without_thermal_terms_by_ωB97M-V_kJ_per_mol": 42.3, "note": "By ωB97M-V, with the thermal terms, it lies under a neighbouring minimum, and so is no barrier from that side.", "centre": "Si2", "centre's_charge": 1.77, "centre's_neighbours": [{"atoms": "Si2–C6", "group": "CH₃, which leaves", "length_ang": 1.878, "bond_order": 0.75, "charge": -0.92}, {"atoms": "Si2–O1", "group": "OH", "length_ang": 1.705, "bond_order": 0.65, "charge": -0.87, "hydrogen_bonds_accepted": 1, "angle_from_the_leaving_atom": 119}, {"atoms": "Si2–O3", "group": "OH", "length_ang": 1.683, "bond_order": 0.71, "charge": -0.91, "hydrogen_bonds_accepted": 0, "angle_from_the_leaving_atom": 122}, {"atoms": "Si2–O4", "group": "O(Si)", "length_ang": 1.748, "bond_order": 0.56, "charge": -1.05, "hydrogen_bonds_accepted": 0, "angle_from_the_leaving_atom": 95}, {"atoms": "Si2–O7", "group": "O(O)", "length_ang": 1.918, "bond_order": 0.41, "charge": -0.51, "hydrogen_bonds_accepted": 1, "angle_from_the_leaving_atom": 86}], "other_changing_bonds": [{"atoms": "O7–H20", "length_ang": 1.462, "bond_order": 0.22}, {"atoms": "O10–H20", "length_ang": 1.051, "bond_order": 0.62}, {"atoms": "O10–H25", "length_ang": 1.176, "bond_order": 0.45}, {"atoms": "O11–H25", "length_ang": 1.246, "bond_order": 0.39}]}, {"point": "intermediate 1", "what": "an adduct", "molecules": "Si₂CH₉O₅⁻ + H₃O⁺ + 2 H₂O", "free_energy_at_25_C_kJ_per_mol": {"ωB97M-V": 99.9, "PBE0-D3(BJ)": 94.5, "r²SCAN-D4": 82.7, "LC-ωPBE-D3(BJ)": 101.9, "ωB97M-V in C-PCM": 101.0}, "energy_without_thermal_terms_by_ωB97M-V_kJ_per_mol": 29.9, "centre": "Si2", "centre's_charge": 1.77, "centre's_neighbours": [{"atoms": "Si2–C6", "group": "CH₃, which leaves", "length_ang": 1.877, "bond_order": 0.76, "charge": -0.92}, {"atoms": "Si2–O1", "group": "OH", "length_ang": 1.712, "bond_order": 0.63, "charge": -0.84, "hydrogen_bonds_accepted": 1, "angle_from_the_leaving_atom": 119}, {"atoms": "Si2–O3", "group": "OH", "length_ang": 1.695, "bond_order": 0.69, "charge": -0.9, "hydrogen_bonds_accepted": 0, "angle_from_the_leaving_atom": 124}, {"atoms": "Si2–O4", "group": "O(Si)", "length_ang": 1.758, "bond_order": 0.56, "charge": -1.04, "hydrogen_bonds_accepted": 0, "angle_from_the_leaving_atom": 96}, {"atoms": "Si2–O7", "group": "O(O)", "length_ang": 1.859, "bond_order": 0.46, "charge": -0.53, "hydrogen_bonds_accepted": 1, "angle_from_the_leaving_atom": 87}]}, {"point": "saddle 2", "what": "Between the two ends of its descents, C6–O7 forms, Si2–C6 breaks and O7–O8 breaks.", "unstable_mode_per_cm": "554i", "that_mode_mostly_changes": ["O7–O8", "C6–O7"], "free_energy_at_25_C_kJ_per_mol": {"ωB97M-V": 170.5, "PBE0-D3(BJ)": 155.0, "r²SCAN-D4": 113.6, "LC-ωPBE-D3(BJ)": 195.7, "ωB97M-V in C-PCM": 172.1}, "energy_without_thermal_terms_by_ωB97M-V_kJ_per_mol": 107.2, "centre": "Si2", "centre's_charge": 1.82, "centre's_neighbours": [{"atoms": "Si2–C6", "group": "CH₃, which leaves", "length_ang": 1.987, "bond_order": 0.55, "charge": -0.8}, {"atoms": "Si2–O1", "group": "OH", "length_ang": 1.686, "bond_order": 0.68, "charge": -0.88, "hydrogen_bonds_accepted": 1, "angle_from_the_leaving_atom": 119}, {"atoms": "Si2–O3", "group": "OH", "length_ang": 1.676, "bond_order": 0.71, "charge": -0.91, "hydrogen_bonds_accepted": 0, "angle_from_the_leaving_atom": 125}, {"atoms": "Si2–O4", "group": "O(Si)", "length_ang": 1.704, "bond_order": 0.6, "charge": -1.04, "hydrogen_bonds_accepted": 0, "angle_from_the_leaving_atom": 92}, {"atoms": "Si2–O7", "group": "O(O)", "length_ang": 1.76, "bond_order": 0.52, "charge": -0.49, "hydrogen_bonds_accepted": 1, "angle_from_the_leaving_atom": 71}], "other_changing_bonds": [{"atoms": "C6–O7", "length_ang": 2.188, "bond_order": 0.27}, {"atoms": "O7–O8", "length_ang": 1.741, "bond_order": 0.63}]}, {"point": "the products' complex", "molecules": "Si₂CH₈O₄ + 4 H₂O", "free_energy_at_25_C_kJ_per_mol": {"ωB97M-V": -318.0, "PBE0-D3(BJ)": -318.0, "r²SCAN-D4": -321.5, "LC-ωPBE-D3(BJ)": -316.8, "ωB97M-V in C-PCM": -324.5}, "energy_without_thermal_terms_by_ωB97M-V_kJ_per_mol": -379.3, "centre": "Si2", "centre's_charge": 1.93, "centre's_neighbours": [{"atoms": "Si2–C6", "group": "CH₃(O), which leaves", "length_ang": 2.731, "bond_order": 0, "charge": -0.21}, {"atoms": "Si2–O1", "group": "OH", "length_ang": 1.625, "bond_order": 0.79, "charge": -0.94, "hydrogen_bonds_accepted": 0}, {"atoms": "Si2–O3", "group": "OH", "length_ang": 1.621, "bond_order": 0.79, "charge": -0.94, "hydrogen_bonds_accepted": 0}, {"atoms": "Si2–O4", "group": "O(Si)", "length_ang": 1.624, "bond_order": 0.72, "charge": -1.02, "hydrogen_bonds_accepted": 0}, {"atoms": "Si2–O7", "group": "O(C)", "length_ang": 1.652, "bond_order": 0.67, "charge": -0.74, "hydrogen_bonds_accepted": 1}]}], "barrier": {"at_25_C_kJ_per_mol": {"ωB97M-V": 170.5, "PBE0-D3(BJ)": 155.0, "r²SCAN-D4": 113.6, "LC-ωPBE-D3(BJ)": 195.7, "ωB97M-V in C-PCM": 172.1}, "range_over_the_methods_kJ_per_mol": 82.1, "that_range_as_percent_of_ωB97M-V's_barrier": 48, "by_ωB97M-V_it_runs": "from the separate reactants to saddle 2", "its_parts_by_ωB97M-V_kJ_per_mol": {"energy_in_a_vacuum": 55.8, "the_continuum": 51.4, "zero_point_energy": 6.6, "thermal_enthalpy": -3.5, "minus_T_times_entropy": 60.1}, "the_same_rise_by_the_structures'_B3LYP-D4_kJ_per_mol": 157.7}, "rates": [{"celsius": 25, "barrier_by_ωB97M-V_kJ_per_mol": 170.5, "log10_of_the_rate_per_second_with_1_mol_per_L_of_etchant": {"ωB97M-V": -17.1, "PBE0-D3(BJ)": -14.4, "r²SCAN-D4": -7.1, "LC-ωPBE-D3(BJ)": -21.5, "ωB97M-V in C-PCM": -17.4}, "log10_of_the_dilute_rate_constant_from_the_separate_reactants_by_ωB97M-V_L_per_mol_s": -17.1}, {"celsius": 80, "barrier_by_ωB97M-V_kJ_per_mol": 181.8, "log10_of_the_rate_per_second_with_1_mol_per_L_of_etchant": {"ωB97M-V": -14.0, "PBE0-D3(BJ)": -11.7, "r²SCAN-D4": -5.6, "LC-ωPBE-D3(BJ)": -17.7, "ωB97M-V in C-PCM": -14.3}}], "net_reaction": {"about": "That bond's reaction with the neutral reagent, between separate molecules in the continuum with no explicit water, each at 1 mol/L but for water, which is pure. The path's own products may differ from these, as by taking up water. Against eight measured equilibria, ωB97M-V's net reactions are 28 kJ/mol (109%) too favourable for the four in which HF replaces a borate's OH, and 6 (47%) off on average for the rest.", "smiles": "C[Si](O)(O)O[SiH3] + OO >> CO[Si](O)(O)O[SiH3] + O", "free_energy_at_25_C_kJ_per_mol": {"ωB97M-V": -326.9, "PBE0-D3(BJ)": -320.6, "r²SCAN-D4": -323.4, "LC-ωPBE-D3(BJ)": -326.1, "CCSD(T)": -336.6, "ωB97M-V in C-PCM": -328.5}, "energy_without_thermal_terms_by_ωB97M-V_kJ_per_mol": -343.6}, "other_saddles_or_held_points": {"about": "These are the structures' own B3LYP-D4 energies, with no thermal terms, above the reactants' complex. None is on the paths above.", "list": [{"between": ["the reactants' complex", "an adduct"], "is_a_saddle": true, "energy_kJ_per_mol": 104.8, "changing_bonds_ang": ["O–H 1.51", "Si–O 1.92", "O–H 1.50", "O–H 1.04", "O–H 1.24", "O–H 1.18", "O–H 1.03"]}, {"between": ["the products' complex", "an adduct"], "is_a_saddle": true, "energy_kJ_per_mol": 154.6, "changing_bonds_ang": ["Si–C 2.06", "C–O 2.18", "O–O 1.81", "O–H 1.56"]}, {"between": ["the reactants' complex", "the products' complex"], "is_a_saddle": true, "energy_kJ_per_mol": 159.3, "changing_bonds_ang": ["Si–C 1.97", "Si–O 1.80", "C–O 2.22", "O–O 1.70", "O–H 1.04", "O–H 1.48"]}]}, "starts_in_the_search": 6831, "series": ["Si–CH₃, with OH or OSiH₃ on the centre, in which what changes is the number of OSiH₃ groups on the centre", "Si(OSiH₃)(OH)₂–CH₃ with each etchant"], "structures_ang": {"the separate cluster": ["C -0.397 -0.706 -1.971", "Si 0.187 -0.639 -0.228", "O 1.637 -1.423 -0.179", "O -0.876 -1.294 0.856", "O 0.368 0.902 0.288", "Si 0.000 2.008 1.450", "H -0.552 -1.749 -2.290", "H -1.351 -0.166 -2.078", "H 0.341 -0.245 -2.646", "H 2.095 -1.509 0.671", "H -1.137 -2.221 0.750", "H 0.542 1.575 2.761", "H 0.614 3.298 1.059", "H -1.471 2.168 1.558"], "the reactants' complex": ["O 1.877 -1.218 -0.153", "Si 1.485 0.218 -0.836", "O 0.417 0.041 -2.070", "O 0.751 1.122 0.357", "Si 0.140 2.649 0.569", "C 2.999 1.065 -1.447", "O -0.800 -3.090 1.286", "O -0.206 -2.983 -0.022", "O -0.578 -0.543 2.185", "O -2.913 -0.024 0.785", "O -1.842 -1.313 -1.324", "H 1.163 -1.894 -0.042", "H -0.439 -0.418 -1.881", "H -0.220 2.785 1.997", "H -1.065 2.835 -0.275", "H 1.163 3.656 0.200", "H 2.754 2.065 -1.840", "H 3.730 1.187 -0.631", "H 3.473 0.484 -2.253", "H -0.376 -0.359 3.115", "H -0.888 -2.473 -0.546", "H 0.039 0.008 1.656", "H -0.661 -2.183 1.670", "H -2.148 -0.124 1.397", "H -3.018 0.931 0.662", "H -2.319 -0.810 -0.609", "H -2.518 -1.612 -1.951"], "saddle 1": ["O -0.507 1.460 -0.148", "Si 0.921 0.531 -0.089", "O 2.358 1.239 -0.607", "O 1.220 1.011 1.565", "Si 2.551 1.292 2.456", "C 0.797 -1.303 0.293", "O 0.545 0.032 -1.903", "O 0.462 1.159 -2.821", "O -3.079 -1.524 1.444", "O -1.624 -1.126 -2.391", "O -2.750 0.118 -0.656", "H -0.612 1.983 0.661", "H 2.513 1.184 -1.560", "H 3.159 2.621 2.173", "H 2.174 1.268 3.895", "H 3.603 0.259 2.243", "H 1.727 -1.631 0.786", "H 0.618 -1.956 -0.573", "H -0.020 -1.458 1.018", "H -0.672 -0.717 -2.212", "H 1.044 0.868 -3.544", "H -3.537 -1.123 2.200", "H -2.198 -1.754 1.784", "H -1.573 -2.073 -2.180", "H -2.253 -0.585 -1.557", "H -2.900 -0.469 0.137", "H -1.967 0.696 -0.416"], "intermediate 1": ["O -0.577 0.967 0.388", "Si 0.837 0.004 0.354", "O 2.144 0.620 -0.533", "O 1.402 0.758 1.838", "Si 2.154 0.412 3.234", "C 0.753 -1.741 1.042", "O 0.273 -0.714 -1.266", "O 0.384 0.190 -2.404", "O -1.894 1.596 -2.999", "O -2.142 -1.819 -1.488", "O -2.760 0.572 -0.810", "H -0.616 1.542 1.168", "H 2.691 1.241 -0.034", "H 3.392 -0.388 3.019", "H 2.536 1.679 3.912", "H 1.281 -0.357 4.163", "H 0.200 -1.740 1.995", "H 1.776 -2.094 1.260", "H 0.285 -2.472 0.369", "H -1.188 -1.526 -1.421", "H 1.220 0.657 -2.182", "H -1.746 2.554 -2.968", "H -2.563 1.053 -1.692", "H -2.255 -2.502 -0.810", "H -2.681 -0.424 -1.046", "H -1.010 1.184 -2.832", "H -1.896 0.749 -0.257"], "saddle 2": ["O 1.690 0.525 -0.402", "Si 0.610 -0.763 -0.536", "O -0.076 -0.966 -2.052", "O 1.804 -1.954 -0.779", "Si 1.985 -3.289 -1.702", "C -0.023 -1.650 1.126", "O -0.740 0.157 0.121", "O -1.298 1.519 -0.809", "O -3.148 2.221 0.894", "O 0.748 3.018 -0.285", "O -1.022 1.572 2.526", "H 2.597 0.308 -0.663", "H -0.871 -0.436 -2.207", "H 0.781 -4.160 -1.646", "H 2.246 -2.944 -3.124", "H 3.147 -4.056 -1.186", "H 0.917 -1.699 1.697", "H -0.304 -2.641 0.737", "H -0.822 -1.288 1.780", "H -3.878 1.591 1.002", "H -2.088 1.772 -0.222", "H -2.541 2.053 1.656", "H -0.744 1.057 1.736", "H 0.728 3.351 0.626", "H 1.276 2.178 -0.250", "H -0.569 2.202 -0.598", "H -0.408 2.322 2.561"], "the products' complex": ["O 1.403 0.380 -1.289", "Si 0.386 -0.792 -0.808", "O -1.147 -0.594 -1.299", "O 0.963 -2.181 -1.418", "Si 0.867 -3.821 -1.520", "C 1.494 -1.119 1.666", "O 0.344 -0.893 0.840", "O -2.135 1.866 -1.558", "O -1.611 0.409 2.231", "O -1.299 2.731 0.893", "O 1.297 2.701 0.027", "H 1.368 1.263 -0.823", "H -1.515 0.328 -1.415", "H -0.193 -4.201 -2.485", "H 2.176 -4.328 -1.990", "H 0.552 -4.395 -0.190", "H 1.994 -2.059 1.386", "H 1.154 -1.190 2.708", "H 2.209 -0.286 1.574", "H 0.373 2.791 0.368", "H -1.875 2.291 -0.704", "H -0.952 -0.129 1.728", "H -2.468 -0.006 2.049", "H -1.467 1.922 1.449", "H -1.679 3.480 1.375", "H -1.667 2.365 -2.244", "H 1.428 3.467 -0.553"]}, "run_times": ["search by a learned potential (OrbMol-v2) plus a model of solvation (27 atoms): 551 s on 32 vCPUs (AMD EPYC).", "convergence of saddles, with the descents to their ends, by B3LYP-D4 in C-PCM water, in PySCF, 6 runs (27 atoms): 113 to 1,050 s each on 8 vCPUs (AMD EPYC, Intel Xeon).", "relaxation of the lowest candidates by B3LYP-D4 in C-PCM water, in PySCF, 4 runs (27 atoms): 73 to 437 s each on 8 vCPUs (AMD EPYC, Intel Xeon).", "vibrations by B3LYP-D4 in C-PCM water, in PySCF, 6 runs (15 to 27 atoms): 139 to 998 s each on 16 vCPUs (AMD EPYC, Intel Xeon).", "def2-TZVPD single points in PySCF, in four functionals in SMD water, and in ωB97M-V also in C-PCM and a vacuum, 13 runs (3 to 27 atoms): 18 to 1,637 s each on 4 vCPUs (AMD EPYC, Intel Xeon).", "search by a learned potential (OrbMol-v2) plus a model of solvation, 3 runs (13 to 15 atoms): 100 to 143 s each on 16 vCPUs (AMD EPYC, Intel Xeon).", "relaxation of the lowest candidates by B3LYP-D4 in C-PCM water, in PySCF, 5 runs (3 to 15 atoms): 17 to 220 s each on 4 vCPUs (AMD EPYC).", "vibrations by B3LYP-D4 in C-PCM water, in PySCF, 4 runs (3 to 14 atoms): 7 to 393 s each on 4 vCPUs (AMD EPYC, Intel Xeon).", "search by a learned potential (OrbMol-v2) plus a model of solvation, 2 runs (3 to 4 atoms): 10 to 60 s each on 4 vCPUs (AMD EPYC)."]}